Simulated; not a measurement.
{"formula": "PdAu4In2", "space_group": "Cmmm", "property": "plasma frequency and Fermi velocity", "method": {"name": "r²SCAN", "program": "The DFT code and BoltzTraP2 26.3.1", "known_error": "In our tests on 28 metals, its plasma frequencies missed the measured ones by 13% in the median and were mostly too high, most of all in the magnets Fe and FeSn, at 1.7 and 2.6 times the measured."}, "notes": ["BoltzTraP2 interpolated the bands from 1782 irreducible k-points. The sums over the Fermi surface are at 300 K, without spin–orbit coupling. The plasma frequency is Drude's, unscreened. All electrons are taken to have one mean free path λ, which isn't calculated. Correlations that make electrons heavier are left out."], "structure": {"cell": {"a": 7.721, "b": 8.688, "c": 4.032}, "sites": [["Pd", "2a", 0, 0, 0], ["Au", "4e", 0.25, 0.25, 0], ["Au", "4j", 0, 0.2531, 0.5], ["In", "4h", 0.2633, 0, 0.5]], "relaxed_in": "r²SCAN", "starting_structure": "a calculated one from the Alexandria database"}, "values": {"plasma_frequency_eV": 5.8, "rms_fermi_velocity_1e5_m_per_s": 8.32, "resistivity_times_mean_free_path_1e-16_ohm_m2": 13.1, "lowest_plasma_frequency_eV": 5.43, "highest_plasma_frequency_eV": 6.0, "resistivity_times_mean_free_path_along_best_axis_1e-16_ohm_m2": 12.5, "resistivity_times_mean_free_path_along_worst_axis_1e-16_ohm_m2": 14.3}, "ground_state": {"method": "r²SCAN", "program": "dft", "energy_above_hull_meV_per_atom": 19, "magnetic_order": "none"}, "notes_on_the_results": {"notes": ["The plasma frequency is 6.00 eV along b, 5.97 along c and 5.43 along a, with a root mean square of 5.80. On their own k-mesh, these sums have 0.36 states per eV and atom at the Fermi level.", "The resistivity times λ is 12.5 × 10⁻¹⁶ Ω m² along c, 12.6 along b and 14.3 along a, with a harmonic mean of 13.1."]}, "run_times": {"this_property": ["r²SCAN single point with band energies (7 atoms, 336 k-points, bands at 105 k-points): 18 s on 4 vCPUs (AMD EPYC).", "r²SCAN single point with band energies, 7 runs (7 atoms, 336 k-points): from 11 s (bands at 258 k-points) to 15 s (bands at 891 k-points) on 16 vCPUs (AMD EPYC), summing to 96 s.", "BoltzTraP2, band interpolation and Boltzmann transport, 4 runs (7 atoms): from 9 s (4 bands, 105 irreducible k-points) to 29 s (5 bands, 1,782 irreducible k-points) on 4 vCPUs (AMD EPYC), summing to 61 s.", "Together these used 31 vCPU-minutes."]}}